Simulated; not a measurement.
{"fragment": "AlH2(N(CH3)3)", "formula": "AlC3H11N", "face": "Ni(111)", "about": "Part of a network of reactions for the thermal atomic layer deposition of Ni on itself. The slab was cut from the crystal at rev-vdW-DF2's lattice (a = 3.497 Å), and is 6.1 Å thick, with its lowest 50% of atoms held. It's a magnet in rev-vdW-DF2, with up to 0.7 μB on an atom, and the learned potentials that proposed its structures take no spin. In rev-vdW-DF2's tests of this slab with Cl, CO and an adatom, a finer k-mesh than the energies' moved an energy of adsorption by up to 0.01 eV (0.8%), a wider cell (where the site was the same) by 0.007 eV (0.4%), and more held layers by 0.01 eV (0.6%), where the percentages are of those energies' mean size. r²SCAN+rVV10 makes the clean slab a stronger magnet than rev-vdW-DF2 does (0.81 μB an atom against 0.65), and can stand apart on it: counted from CH₄ and H₂, it puts a C atom 0.48 eV higher, against at most 0.13 on the pure metals without spin.", "method": "Plane-wave PAW DFT. rev-vdW-DF2 made the structures and vibrations, from starts that learned potentials proposed, and r²SCAN+rVV10, optB88-vdW and RPBE are single points on those structures. optB88-vdW is close kin to rev-vdW-DF2, so their agreement shows little, and RPBE has no dispersion, so it binds large fragments too weakly. A star marks what is adsorbed. Each fragment is alone in its cell on a clean face, where a film that grows is crowded and rough. Energies are electronic, with no zero-point energy unless they say so. The slab is Ni64, with its lowest 32 atoms held, in a cell of 0.85 nm² by 25 Å, with a dipole correction. Its k-mesh is 2×2 shifted for structures and 3×3 shifted for energies, which are extrapolated from a Gaussian smearing of 0.2 eV. Each energy had a search for lower electronic states. rev-vdW-DF2's also tested for a magnet, and the other methods have spin only where it found one. Free molecules and solids were relaxed in rev-vdW-DF2 too, in cells and meshes of their own, and each method has one cutoff for them and the slab. Atoms count as bonded within 1.22 times the sum of their covalent radii plus 0.1 Å, and hollows of different stacking aren't told apart. Wavenumbers are with the slab held still, so by the reduced mass the stretch of a bond to one of its atoms is too low, by up to about half where that atom is much the lighter.", "search": "The learned potential PET-MAD relaxed 112 starts, which were made by docking it at random sites. It then tried 96 changes to the lowest. Another learned potential relaxed 144 more starts. DFT relaxed 4 of the proposed structures.", "known_errors": ["Against 9 binding energies of H, O and small molecules on Ru, Rh and Ir, derived from measurements, the mean absolute error was 0.33 eV (29% of the mean size) in rev-vdW-DF2, 0.49 (43%) in r²SCAN+rVV10, 0.33 (29%) in optB88-vdW and 0.29 (25%) in RPBE. In rev-vdW-DF2, all of them were too strong. RPBE's error is mostly that of NH₃ and two alkanes, which it binds too weakly or not at all. In rev-vdW-DF2, 7 differences between them of over 0.2 eV (0.61 on average) were 25% off, and 100% had the right sign. So rev-vdW-DF2 missed our pass mark (0.2 eV and 25%, with differences under 50% off and 85% right in sign). Trends between faces are barely tested. No measured case had a halogen, a precursor or a large ligand, or was on Mo or a compound.", "In all 26 whole reactions that were checked against tabulated enthalpies (of metal halides, carbonyls and RuO₄), all four methods put the way from the gaseous precursor to the film too far uphill, by a mean 1.6 to 1.9 eV a molecule (47% to 57% of the mean size). Their spread doesn't show this error, and how it's shared among the steps is unknown.", "A random 75 early fragments were searched again, about three times as hard and from another seed. In rev-vdW-DF2 that found a state over 0.1 eV lower (3% of a mean formation energy) in 6 of them, by at most 0.8 eV. The larger ones among them had had about 50 to 65 starts on PET-MAD, where later ones have 112."], "first_starts_that_became_something_else_on_PET-MAD": {"Al(N(CH3)3)* + 2 H*": 37, "AlH(N(CH3)3)* + H*": 27}, "formation_energy_eV": {"reaction": "Al(solid) + 3 CH4(g) + NH3(g) → AlH2(N(CH3)3)* + 2 H2(g)", "rev-vdW-DF2": -0.04, "r²SCAN+rVV10": 0.11, "optB88-vdW": -0.15, "RPBE": 1.79, "range": "1.94 eV, 371% of their mean size (0.26 eV without RPBE)", "signs": "differ"}, "in_rev-vdW-DF2": {"bonded": "Al to 3 Ni; H to 1 Ni (×2)", "bonds_to_the_slab_Å": {"Al1–Ni(s)": [2.25, 2.28, 2.28], "H15–Ni(s)": [1.58], "H16–Ni(s)": [1.58]}, "own_bonds_Å": {"Al1–N6": 2.0, "C2–N6": 1.49, "N6–C7": 1.49, "N6–C11": 1.49, "Al1–H15": 1.82, "Al1–H16": 1.82}, "bader_charge_e": 1.07, "bader_charges_e": {"Al1": 2.07, "C2": 0.28, "N6": -1.16, "C7": 0.26, "C11": 0.26}, "work_function_eV": {"clean": 5.33, "with_it": 2.65}, "d_band_centre_of_the_bonded_atoms_when_clean_eV": -1.46, "moment_of_the_cell_μB": {"clean": 41.45, "with_it": 40.14}, "largest_move_of_a_slab_atom_Å": 0.14, "wavenumbers_cm-1": "41 54 57 137 151 160 232 263 264 282 285 345 391 401 407 409 543 795 849 868 969 982 1036 1083 1084 1224 1224 1225 1392 1393 1422 1429 1431 1433 1449 1451 1462 1471 1490 2922 2924 2932 3005 3006 3012 3032 3033 3040", "poses_and_their_eV_above_it_on_the_structures_mesh": [["Al to 3 Ni; H to 1 Ni (×2)", 0.0], ["Al to 3 Ni; H to 1 Ni (×2)", 0.03]], "structure_Å": "Al1 0.00 0.00 1.70; C2 0.47 0.22 4.53; H3 0.16 0.05 5.57; H4 0.58 1.30 4.35; H5 1.43 -0.27 4.34; N6 -0.55 -0.32 3.60; C7 -0.70 -1.79 3.79; H8 -1.03 -2.00 4.83; H9 -1.44 -2.18 3.08; H10 0.27 -2.29 3.60; C11 -1.86 0.35 3.82; H12 -1.75 1.43 3.64; H13 -2.59 -0.05 3.10; H14 -2.20 0.16 4.85; H15 0.21 1.81 1.65; H16 1.68 -0.72 1.64; Ni(s) -1.21 -0.68 -0.07; Ni(s) 1.44 -0.69 0.08; Ni(s) 0.11 1.61 0.09"}, "run_times": ["a search for a fragment's poses with the learned potential PET-MAD (80 atoms): 846 s on 16 vCPUs (AMD EPYC).", "relaxations with a learned potential, and not DFT (80 atoms): 29 s on one shared H100.", "rev-vdW-DF2 relaxation of a slab, 5 runs (64 to 80 atoms): 78 to 1,396 s each on 16 vCPUs (AMD EPYC, Intel Xeon).", "rev-vdW-DF2 single point on a slab, with a search for lower electronic states, 3 runs (64 to 80 atoms): 123 to 671 s each on 16 vCPUs (AMD EPYC, Intel Xeon).", "r²SCAN+rVV10 single point on a slab, with a search for lower electronic states, 2 runs (64 to 80 atoms): 859 to 1,256 s each on 16 vCPUs (AMD EPYC, Intel Xeon).", "optB88-vdW single point on a slab, with a search for lower electronic states, 2 runs (64 to 80 atoms): 278 to 463 s each on 16 vCPUs (Intel Xeon).", "RPBE single point on a slab, with a search for lower electronic states, 2 runs (64 to 80 atoms): 145 to 187 s each on 16 vCPUs (AMD EPYC, Intel Xeon).", "rev-vdW-DF2 force constants of an adsorbate by finite differences in the DFT code, 3 runs (80 atoms): 796 to 2,369 s each on 16 vCPUs (AMD EPYC, Intel Xeon)."]}